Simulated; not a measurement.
{"formula": "GaAlN2", "space_group": "P-4m2", "property": "point defect", "of": {"defect": "N on Ga's site"}, "method": {"name": "DD-RSH-CAM supercell at one k-point, with the atoms held where r²SCAN left them after a search in PBEsol, and corrected for its size", "program": "VASP 6.6.1, with our DFT code for the band gap and the permittivities, and pydefect 0.10.1 for the correction"}, "notes": ["Charges from +2 to −2 were calculated, in a supercell of 72 atoms whose images lie 9.9 Å apart. There, at one mean-value k-point, away from Γ, VASP relaxed 17 defect structures with PBEsol, and then, with r²SCAN, the best at each charge that the defect held. A relaxation stops, often at its first step in the second functional, once it is predicted to gain under 4 meV more in the first or 8 meV in the second, and that gain is counted. One that runs out of steps may have up to 50 meV left. The size correction (after Kumagai and Oba) uses a static permittivity of 8.8 to 8.9 by axis.", "Only the nearest neighbours are listed, so longer bonds may be left out.", "The remaining notes are on the crystal's structure and ground state.", "The gap in r²SCAN is typically 20 to 30% too narrow, by our tests."], "caution": "Some of these results are doubtful; see the notes after them.", "values": {"host_band_gap_eV": 4.8, "stable_charges": [2, 1, 0, -1, -2], "transition_levels": [{"charges": "+2/+1", "above_valence_band_eV": 1.54, "below_conduction_band_eV": 3.26}, {"charges": "+1/0", "above_valence_band_eV": 2.64, "below_conduction_band_eV": 2.16}, {"charges": "0/-1", "above_valence_band_eV": 2.84, "below_conduction_band_eV": 1.95}, {"charges": "-1/-2", "above_valence_band_eV": 4.44, "below_conduction_band_eV": 0.35}]}, "structure": {"cell": {"a": 3.139, "c": 4.423}, "sites": [["Ga", "1a", 0, 0, 0], ["Al", "1c", 0.5, 0.5, 0.5], ["N", "2g", 0, 0.5, 0.2609]], "relaxed_in": "r²SCAN", "starting_structure": "a calculated one from the Open Quantum Materials Database"}, "ground_state": {"method": "r²SCAN", "program": "our DFT code", "energy_above_hull_meV_per_atom": 16, "magnetic_order": "none"}, "notes_on_the_results": {"notes": ["VASP then ran DD-RSH-CAM on five of the defect's structures and on the perfect cell, with the atoms held. Those are the states that were stable in r²SCAN or might become so, and the hybrid hasn't tested any other charge. The valence-band top is the perfect cell's highest level, moved by r²SCAN's step from its k-point to the true top, and the gap of 4.8 eV is DD-RSH-CAM's by our DFT code. DD-RSH-CAM's share of exact exchange falls from 100% at short range to 21% at long range, which is the inverse of the crystal's electronic permittivity, and is half way between at 0.3 Å.", "As the Fermi level rises through the gap, the defect's charge goes from +2 to +1, then 0, then −1, then −2. (+2/+1) lies 1.54 eV above the valence-band top and 3.26 eV below the conduction-band bottom. (+1/0) lies 2.64 eV above the valence-band top and 2.16 eV below the conduction-band bottom. (0/−1) lies 2.84 eV above the valence-band top and 1.95 eV below the conduction-band bottom. (−1/−2) lies 4.44 eV above the valence-band top and 0.35 eV below the conduction-band bottom.", "Counting from the valence-band top, the study from r²SCAN's energies, in HSE06's gap of 4.2 eV, has (+2/+1) at 1.00 eV; (+1/0) at 2.15 eV; (0/−1) at 2.37 eV; (−1/−2) at 3.93 eV. That puts (+2/+1) 3.17 eV, (+1/0) 2.02 eV, (0/−1) 1.79 eV and (−1/−2) 0.24 eV below HSE06's conduction-band bottom.", "At a charge of +2, it has 4 N at 1.54 to 1.58 Å, where Ga had 4 N at 1.95 Å. At a charge of +1, with one unpaired electron and 85% of the atoms' spin on two N, it has 3 N at 1.50 Å, where Ga had 4 N at 1.95 Å (of which 1 N is now 2.40 Å away), and lies 0.3 Å off the site. At a charge of 0, it has 3 N at 1.54 to 1.57 Å, where Ga had 4 N at 1.95 Å (of which 1 N is now 2.99 Å away), and lies 0.9 Å off the site. At a charge of −1, with one unpaired electron and 68% of the atoms' spin on one N, it has 2 N at 1.49 Å, where Ga had 4 N at 1.95 Å (of which 2 N are now 2.44 to 3.06 Å away), and lies 1.0 Å off the site. At a charge of −2, it has 2 N at 1.53 Å, where Ga had 4 N at 1.95 Å (of which 2 N are now 2.61 to 3.11 Å away), and lies 1.1 Å off the site.", "At a charge of −1, DD-RSH-CAM leaves a force of 1.0 eV/Å, net of any in the perfect cell, on an atom, so that state might gain up to some tenths of an eV by relaxing.", "The charge 0 is stable by only 0.10 eV, which is within this method's error, so it may not be stable at all.", "The remaining notes are on the crystal's structure and ground state.", "Another structure of this formula, one from the Materials Project in space group P3m1, lies 8 meV per atom below the crystal."], "on_the_method": {"known_error": "This sort of defect wasn't checked systematically, but donors' levels deeper than 0.1 eV were 0.4 eV from measured ones on average, and anion vacancies' 0.2 eV."}}, "run_times": {"this_property": ["Our DFT code, r²SCAN DFPT permittivity and Born charges with their ground state (4 atoms, 192 k-points, further k-points of its own for the field's response): 10 s on 4 vCPUs (AMD EPYC).", "Our DFT code, RPA@r²SCAN dielectric matrix at one q-point with its ground state (4 atoms, 8 k-points, 391 empty bands, 150 eV screening cutoff): 2 s on 4 vCPUs (AMD EPYC).", "Our DFT code, DD-RSH-CAM single point (4 atoms, 108 k-points): 18 s on 16 vCPUs (Intel Xeon).", "Our DFT code, DD-RSH-CAM's screened stand-in single point with band energies (4 atoms, 108 k-points, bands at 1 k-point): 8 s on 16 vCPUs (AMD EPYC).", "Our DFT code, r²SCAN single point (4 atoms, 192 k-points): 4 s on 4 vCPUs (Intel Xeon).", "Our DFT code, HSE06 single point with band energies (4 atoms, 108 k-points, bands at 1 k-point): 6 s on 16 vCPUs (Intel Xeon).", "Our DFT code, r²SCAN single point with band energies (4 atoms, 567 k-points, bands at 4 k-points): 5 s on 4 vCPUs (Intel Xeon).", "Our DFT code, r²SCAN DFPT Γ-point phonons, permittivity and Born charges with their ground state (4 atoms, 192 k-points, further k-points of its own for the field's response): 11 s on 4 vCPUs (AMD EPYC).", "pydefect, finite-size charge corrections, 21 runs: 1 to 3 s each on 4 vCPUs (AMD EPYC), summing to 40 s.", "Its runs, timed or not, include those on the perfect crystal, and the semilocal search for the defect's structures."]}}